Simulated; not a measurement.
{"formula": "V4Ru5Ge", "space_group": "P4/mmm", "property": "magnetic ordering temperature, exchange couplings and magnons", "method": {"name": "r²SCAN linear response, with a classical Monte Carlo", "program": "The DFT code and UppASD 6.0.2"}, "notes": ["The spins are turned slightly, with all the electrons free to relax, and the energy is mapped on E = −Σ J e·e over pairs of unit vectors, so a positive J favours parallel spins.", "The model leaves out anisotropy, which can hold a collinear order against a small gain.", "The Curie–Weiss temperature is much rougher than an ordering temperature, and can have the wrong sign where couplings compete.", "A coupling's neighbours are the number of such pairs that an atom of its first site has, on average.", "An element's sites are numbered as they come in the structure.", "The remaining notes are on the crystal's structure and ground state.", "r²SCAN can give a metal moments that are too large, or that the real one lacks, and can choose the wrong order."], "caution": "Some of these results are doubtful; see the notes after them.", "values": {"curie_temperature_K": null, "mean_field_temperature_K": 439, "curie_weiss_temperature_K": 436, "model_keeps_the_order": false, "magnon_bandwidth_meV": null, "mean_spins_with_what_they_induce_μB": {"V1": 0.74, "V2": 0.96}, "chief_couplings": [{"pair": "V1–V2", "distance_Å": 2.99, "neighbours": 1, "J_meV": 12.7}, {"pair": "V1–V2", "distance_Å": 4.23, "neighbours": 4, "J_meV": -3.1}, {"pair": "V1–V2", "distance_Å": 5.98, "neighbours": 1, "J_meV": -2.4}, {"pair": "V1–V2", "distance_Å": 9.94, "neighbours": 8, "J_meV": 0.5}, {"pair": "V1–V2", "distance_Å": 9.94, "neighbours": 4, "J_meV": 0.0}, {"pair": "V1–V1", "distance_Å": 3.0, "neighbours": 5, "J_meV": 15.2}, {"pair": "V1–V1", "distance_Å": 4.24, "neighbours": 4, "J_meV": -3.0}, {"pair": "V1–V1", "distance_Å": 4.24, "neighbours": 4, "J_meV": -2.2}, {"pair": "V1–V1", "distance_Å": 5.18, "neighbours": 4, "J_meV": 5.3}, {"pair": "V2–V2", "distance_Å": 3.0, "neighbours": 4, "J_meV": 27.8}]}, "structure": {"cell": {"a": 2.998, "c": 14.968}, "sites": [["V", "2g", 0, 0, 0.0997], ["V", "2g", 0, 0, 0.2995], ["Ru", "1c", 0.5, 0.5, 0], ["Ru", "2h", 0.5, 0.5, 0.1981], ["Ru", "2h", 0.5, 0.5, 0.4017], ["Ge", "1b", 0, 0, 0.5]], "relaxed_in": "r²SCAN", "starting_structure": "a calculated one from the Alexandria database"}, "ground_state": {"method": "r²SCAN", "program": "dft", "energy_above_hull_meV_per_atom": 59, "magnetic_order": "ferromagnetic", "kind_of_order_is_decided_in_this_method": false}, "notes_on_the_results": {"notes": ["In this calculation it is a metal. The moment on Ru1 (0.13 μB) counts as induced, and not as a spin. Induced moments are by Hirshfeld's partitioning.", "All of one atom's couplings add up to: V1 +110, V2 +116 meV. The model fades them out between 12 and 24 Å, and each sum is of the faded ones, though the chief couplings are given whole. Couplings that aren't listed change these sums markedly.", "Cooled in UppASD, the model ends in another collinear order, 0.14 meV per spin below this order. That gain is 0.2% of the cooled state's energy. In that state the V1–V2 pairs at 9.94 Å that are parallel in this order have a mean cosine of +0.33, and the V1–V2 pairs at 11.21 Å that are parallel in this order have a mean cosine of +0.33.", "In a classical Monte Carlo (UppASD) the cooled state orders at 316 K, against 439 K in mean field. Since that state isn't the collinear order that was calculated, only the mean-field figure, which is nearly the same for both, is given as a value. In one direction its order has next to no stiffness, since its layers or chains are hardly coupled or since couplings cancel, and a lone layer or chain of such spins never quite orders. So the Monte Carlo's figure is only an estimate: the temperature at which the order spreads across the finite sample that was simulated, or across one of its layers. Whether and where the real crystal orders would depend on its anisotropy and on quantum fluctuations, which are left out.", "The response is on a k-mesh of 648 points, with a smearing of 0.1 eV.", "A metal's distant couplings converge slowly. In our test on 142 metals of up to 16 atoms, by the force theorem, a k-mesh 1.5 times as fine, with the couplings faded out by 36 Å, changed the mean-field temperature by a median 1%. It changed those stiffnesses and magnon speeds that we would give as values by a median 3%, and one in ten by over 14%, and it reversed the order's stability against small turns in 9 of the metals.", "The remaining notes are on the crystal's structure and ground state.", "The magnetic order is undecided, since the lowest states are too close to rank with confidence."]}, "run_times": {"this_property": ["r²SCAN single point (10 atoms, 128 k-points, spin-polarised, light settings): 21 s on 4 vCPUs (Intel Xeon).", "r²SCAN single point with exchange couplings (10 atoms, 648 k-points, spin-polarised): 12 min on 8 vCPUs (Intel Xeon).", "UppASD, classical Heisenberg Monte Carlo temperature scan with the model's ground state (4 spins and 3,381 couplings per cell, supercells of some thousands of spins): 20 min on 4 vCPUs (Intel Xeon).", "Together these used 3.0 vCPU-hours."]}}